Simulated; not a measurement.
{"formula": "CaLaON", "space_group": "P4/mmm", "property": "Seebeck coefficient against doping and temperature", "of": {"carriers": "holes"}, "method": {"name": "Boltzmann equation at a constant relaxation time, on r²SCAN's bands with spin–orbit coupling", "program": "The DFT code and BoltzTraP2 26.3.1", "known_error": "In our tests on 18 doped crystals with gaps under 1 eV in r²SCAN, it missed 76 measured coefficients by 24 μV/K in the median, and nine in ten by under 100."}, "notes": ["BoltzTraP2 interpolated the bands from 264 k-points that symmetry leaves distinct, and misses further points near the edges by about 1 meV.", "The undoped values hang on the gap, and the coefficient above all on the assumption that electrons and holes have the same relaxation time. At 300 K they hold only for a perfect crystal, since a real one's defects can outnumber so few carriers.", "Each mass is that of one parabolic band with as many holes and the same conductivity or Seebeck coefficient. Those are of the holes alone, and count the undoped crystal's own among them.", "The values without an axis are for grains of all orientations side by side.", "While one sign of carrier conducts, the coefficient depends on how the relaxation time changes with energy, and not on its length. The second set of values has scattering in proportion to the density of states, which in doped crystals missed measurements by more, nearly always falling short, and sometimes had the wrong sign.", "Doping only moves the Fermi level in the static crystal's bands, which is crude at 10²¹ per cm³. Phonon drag and polarons are left out, and whether the crystal can be so doped or so heated isn't calculated."], "caution": "Some of these results are doubtful; see the notes after them.", "structure": {"cell": {"a": 3.635, "c": 5.031}, "sites": [["Ca", "1a", 0, 0, 0], ["La", "1d", 0.5, 0.5, 0.5], ["O", "1c", 0.5, 0.5, 0], ["N", "1b", 0, 0, 0.5]], "relaxed_in": "r²SCAN", "starting_structure": "a calculated one from the Open Quantum Materials Database"}, "values": {"net_doping_per_cm3": [1e+18, 1e+19, 1e+20, 1e+21], "seebeck_coefficient_microvolt_per_K": {"300 K": [450, 263, 116, 46], "600 K": [-8, 310, 209, 93], "900 K": [-62, 51, 259, 136]}, "seebeck_coefficient_with_scattering_by_density_of_states_microvolt_per_K": {"300 K": [374, 192, 51, 19], "600 K": [-161, 163, 118, 43], "900 K": [-161, -109, 133, 66]}, "seebeck_coefficient_by_axis_microvolt_per_K": {"a": {"300 K": [453, 266, 119, 47], "600 K": [-1, 315, 212, 94], "900 K": [-45, 68, 263, 138]}, "c": {"300 K": [423, 235, 82, 31], "600 K": [-86, 245, 152, 58], "900 K": [-238, -148, 170, 83]}}, "conductivity_over_relaxation_time_1e18_per_ohm_m_s": {"300 K": [0.044, 0.43, 3.9, 31], "600 K": [0.23, 0.43, 3.6, 31], "900 K": [1.2, 1.1, 3.5, 31]}, "conductivity_over_relaxation_time_by_axis_1e18_per_ohm_m_s": {"a": {"300 K": [0.06, 0.58, 5.3, 45], "600 K": [0.32, 0.6, 5.1, 45], "900 K": [1.6, 1.6, 5.0, 45]}, "c": {"300 K": [0.014, 0.13, 0.89, 2.8], "600 K": [0.056, 0.096, 0.67, 2.8], "900 K": [0.31, 0.27, 0.54, 2.7]}}, "undoped_seebeck_coefficient_microvolt_per_K": {"300 K": -133, "600 K": -89, "900 K": -74}, "undoped_seebeck_coefficient_with_scattering_by_density_of_states_microvolt_per_K": {"300 K": -277, "600 K": -205, "900 K": -166}, "undoped_seebeck_coefficient_by_axis_microvolt_per_K": {"a": {"300 K": -140, "600 K": -82, "900 K": -57}, "c": {"300 K": -66, "600 K": -160, "900 K": -247}}, "undoped_conductivity_over_relaxation_time_1e18_per_ohm_m_s": {"300 K": 0.0049, "600 K": 0.24, "900 K": 1.2}, "undoped_conductivity_over_relaxation_time_by_axis_1e18_per_ohm_m_s": {"a": {"300 K": 0.0068, "600 K": 0.33, "900 K": 1.6}, "c": {"300 K": 0.0013, "600 K": 0.06, "900 K": 0.32}}, "undoped_carriers_of_each_sign_per_cm3": {"300 K": 4.3e+16, "600 K": 2.3e+18, "900 K": 1.2e+19}, "fermi_level_below_the_valence_band_top_eV": {"300 K": [-0.07, 0.0, 0.09, 0.3], "600 K": [-0.15, -0.08, 0.05, 0.29], "900 K": [-0.18, -0.15, 0.0, 0.27]}, "conductivity_mass_in_electron_masses": {"300 K": [0.64, 0.65, 0.73, 0.92], "600 K": [0.74, 0.74, 0.78, 0.91], "900 K": [0.81, 0.81, 0.83, 0.91]}, "seebeck_mass_in_electron_masses": {"300 K": [0.74, 0.76, 0.93, 1.5], "600 K": [0.99, 1.0, 1.1, 1.6], "900 K": [1.3, 1.3, 1.3, 1.8]}, "highest_power_factor_over_relaxation_time_1e10_W_per_m_K2_s": {"300 K": 6.6, "600 K": 27, "900 K": 57}, "doping_at_that_power_factor_per_cm3": {"300 K": 4e+20, "600 K": 1e+21, "900 K": 1e+21}, "seebeck_coefficient_at_that_power_factor_microvolt_per_K": {"300 K": 70, "600 K": 93, "900 K": 136}, "with_a_coefficient_of_at_least_100_microvolt_per_K": {"highest_power_factor_over_relaxation_time_1e10_W_per_m_K2_s": {"300 K": 5.7, "600 K": 25}, "doping_at_that_power_factor_per_cm3": {"300 K": 2e+20, "600 K": 8e+20}, "seebeck_coefficient_at_that_power_factor_microvolt_per_K": {"300 K": 100, "600 K": 101}}, "gap_of_these_bands_eV": 0.29}, "ground_state": {"method": "r²SCAN", "program": "dft", "energy_above_hull_meV_per_atom": 71, "magnetic_order": "none"}, "notes_on_the_results": {"notes": ["The undoped crystal's own electrons and holes change the coefficient by 10 μV/K or more up to 10¹⁹ per cm³ at 600 K and up to 10²⁰ at 900 K, and the second set's often at heavier doping and lower temperature too. Those values, of which some even have their sign reversed, hang on the gap, and on giving electrons and holes the same relaxation time. r²SCAN usually makes a gap too narrow. HSE06 gives these bands a gap of 0.90 eV.", "The bands have a gap of 0.29 eV, against a gap of 0.44 eV without spin–orbit coupling. r²SCAN puts empty f bands too low and filled ones too high, so these results would be unreliable if the narrow f bands of La lay near a band edge, which this calculation doesn't tell.", "Within 0.3 eV of their top, the valence bands have maxima at M (one valley) and at M (one valley, 0.30 eV lower). Valleys with a barrier of under 15 meV between them count as one.", "The highest power factor is sought among the dopings of 10¹⁷ to 10²¹ per cm³ that give the coefficient the carriers' own sign, and leave the Fermi level within 0.5 eV of the gap. At 600 and 900 K it is still rising at one of those limits. At 300 and 600 K its coefficient is under 100 μV/K in size, so the carriers' own conduction of heat would leave a poor thermoelectric.", "The remaining notes are on the crystal's structure and ground state.", "In r²SCAN, a gap as narrow as this crystal's is often half the real one, or less."]}, "run_times": {"this_property": ["r²SCAN+SOC single point with band energies, 2 runs (4 atoms, 256 k-points): 20 s (bands at 97 k-points) and 26 s (bands at 72 k-points) on 4 vCPUs (Intel Xeon).", "r²SCAN+SOC single point with band energies (4 atoms, 256 k-points, bands at 127 k-points): 11 s on 16 vCPUs (Intel Xeon).", "BoltzTraP2, band interpolation and Boltzmann transport (4 atoms, 5 bands, 264 irreducible k-points): 5 s on 4 vCPUs (AMD EPYC).", "BoltzTraP2, band interpolation and search for valleys (4 atoms, 5 bands, 264 irreducible k-points): 3 s on 4 vCPUs (AMD EPYC).", "Together these used 6.5 vCPU-minutes."]}}